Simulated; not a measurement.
{"formula": "RbMnF4·H2O", "space_group": "C2/c", "property": "magnetic ground state among collinear orders", "method": {"name": "r²SCAN+U (U = 1.7 eV on Mn)", "program": "dft", "known_error": "On oxides and halides with a U in our tests, it told rightly whether a magnet has a net moment or is an antiferromagnet in 158 of 184, missed measured ordered moments by 0.3 μB on average, and gave an order to 10 of 11 that really have none. Its competing phases and elements may have used one too. Put on one zero, their energies agreed within 0.13 meV per atom in nine of ten, but about one magnetic run in fifty ended in another state."}, "notes": ["The moments are spins alone, and a site's is that within a sphere whose radius is about 0.4 of its atom's shortest bond.", "A label such as Mn1 counts that element's sites, in the structure's order.", "In our tests on five chlorides and bromides, the gap in r²SCAN with a U was up to 1.5 eV too narrow. We have tested no fluoride, whose gap may be several eV too narrow."], "caution": "Some of these results are doubtful; see the notes after them.", "values": {"magnetic_order": "ferrimagnetic", "kind_of_order_is_decided_in_this_method": true, "net_moment_μB_per_formula_unit": 0.0, "site_moments_μB": {"Mn1": 3.24, "Mn2": -3.28}, "list_of_orders": [{"order": "the ground state's order (spins opposed in all of the Mn1–Mn2 pairs at 3.82 Å, all at 5.77 Å and none of the Mn2–Mn2 pairs at 6.14 Å)", "energy_meV_per_magnetic_atom": -5.2}, {"order": "spins opposed in all of the Mn1–Mn2 pairs at 3.82 Å, half at 5.77 Å and half of the Mn2–Mn2 pairs at 6.14 Å", "energy_meV_per_magnetic_atom": -5.1}, {"order": "spins opposed in all of the Mn1–Mn2 pairs at 3.82 Å, none at 5.77 Å and all of the Mn2–Mn2 pairs at 6.14 Å", "energy_meV_per_magnetic_atom": -5.1}, {"order": "parallel spins", "energy_meV_per_magnetic_atom": 0}]}, "structure": {"cell": {"a": 13.771, "b": 6.502, "c": 10.484, "beta": 103.27}, "sites": [["Rb", "8f", 0.0787, 0.2409, 0.4355], ["Mn", "4c", 0.25, 0.25, 0], ["Mn", "4e", 0, 0.7459, 0.25], ["O", "8f", 0.2365, 0.3232, 0.198], ["H", "8f", 0.1819, 0.4174, 0.2008], ["H", "8f", 0.2039, 0.1127, 0.7486], ["F", "8f", 0.0701, 0.4578, 0.6853], ["F", "8f", 0.073, 0.0518, 0.6899], ["F", "8f", 0.1046, 0.2457, 0.9383], ["F", "8f", 0.2503, 0.0216, 0.5381]], "relaxed_in": "r²SCAN+U (U = 1.7 eV on Mn)", "starting_structure": "a calculated one from the Materials Project"}, "ground_state": {"method": "r²SCAN+U", "program": "dft", "energy_above_hull_meV_per_atom": 0}, "notes_on_the_results": {"notes": ["By their coarse meshes of k-points, the list's energies can be several meV off.", "Its opposed Mn moments are equal, as in an antiferromagnet, and it counts as ferrimagnetic only because no symmetry relates their sites. Spins are opposed in all of the Mn1–Mn2 pairs at 3.82 Å.", "This is the lowest state found from 12 collinear starts. The list's distances and energies, per Mn, are from rougher runs with fewer k-points, on the structure relaxed from parallel spins. With the full k-points, and relaxed only where that promised a gain, this state lies 5.2 meV per Mn below parallel spins. Relaxing this order promised next to no gain, so its structure is the one to which the parallel start relaxed. The list leaves out further states, from −2.5 up.", "The electrons with a U may settle in several states, and this is the lowest that a search found in this cell."]}}